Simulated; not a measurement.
{"formula": "CuInSnSe4", "space_group": "I-4", "property": "second-order optical susceptibility", "method": {"name": "r²SCAN perturbation theory to third order, for the electrons at low frequency with the ions held, on the structure from r²SCAN+rVV10", "program": "The DFT code, with our own scripts for the figures over directions", "known_error": "The error of these figures isn't known, since our tests against measurement counted no such run."}, "notes": ["The response has local fields but no excitons, and keeps r²SCAN's own gap, which is about 0.6 eV on its k-mesh, though a mesh can miss the band edges.", "Copper's filled 3d levels lie too high in r²SCAN, which often makes the gap far too narrow, so the electrons' response may be several times too large.", "The values leave out spin–orbit coupling.", "The remaining notes are on the crystal's structure and ground state.", "r²SCAN+rVV10 puts Cu's and Ag's filled d levels too high, so such a compound's gap is typically 0.6 to 1.1 eV too narrow, and can close."], "caution": "Some of these results are doubtful; see the notes after them.", "structure": {"cell": {"a": 5.715, "c": 11.284}, "sites": [["Cu", "2a", 0, 0, 0], ["In", "2b", 0, 0, 0.5], ["Sn", "2c", 0, 0.5, 0.25], ["Se", "8g", 0.2154, 0.2548, 0.8693]], "relaxed_in": "r²SCAN+rVV10", "starting_structure": "a calculated one from the Materials Project"}, "values": {"powder_d_pm_per_V": null, "largest_d_with_pump_and_harmonic_polarised_alike_pm_per_V": null}, "ground_state": {"method": "r²SCAN+rVV10", "program": "dft", "energy_above_hull_meV_per_atom": 14, "magnetic_order": "none"}, "notes_on_the_results": {"notes": ["This run failed a check, so its figures are only in these notes, as calculated, and aren't given as values. In r²SCAN+rVV10 the least direct gap is only 0.61 eV, under our limit of 0.7 eV, below which a response of third order depends strongly on the gap, and may not be converged.", "d = χ⁽²⁾/2 in pm/V, with x, y and z along a, b and c: d₁₄ = −83.9, d₃₁ = +58.9, and symmetry gives the rest.", "Kurtz and Perry's root mean square over orientations, as for a powder, is 86.6 pm/V. With the pump and its harmonic polarised alike, d reaches 118 pm/V, at θ = 55° from z and φ = −27° from x.", "The electrons' refractive index at low frequency is 3.021 for light polarised across c and 3.058 along it. Miller's ratio, the powder's d over the cube of the mean susceptibility of 8.20, is 0.157 pm/V. The run bounds its own numerical error at 0.04 pm/V in an entry of d."]}, "run_times": {"this_property": ["r²SCAN DFPT Raman tensors and χ⁽²⁾ with their ground state (7 atoms, 4×4×4 k-mesh, 9×9×9 k-mesh for the density and further k-points of its own for the field's response): 11 min on 16 vCPUs (AMD EPYC)."]}}